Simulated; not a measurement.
{"property": "how strain changes a hop's barrier", "host": "bixbyite Y2O3", "formula": "Y2O3", "defect": "Cl on a site of O paired with a vacancy of O", "symbol": "Cl_O–v_O", "method": "Plane-wave PAW DFT, in a supercell of 160 sites with one k-point away from Γ, Gaussian smearing of 0.01 eV and no symmetry, at 0 K and without vibrations, dispersion or spin–orbit coupling. The starts are the lowest form and the highest saddle of the lowest path for long-range travel that a search with elastic bands had found in r²SCAN, without strain and with an older build. That path keeps the vacancy within 4.7 Å of the guest. r²SCAN relaxed the atoms to 0.005 eV/Å without strain, and to 0.01 at each strain of the series. The saddle, to twice those forces, came from a minimum-mode search that tested its curvature and order once but not its ends, and was mostly followed by relaxations across that mode and our own Newton steps along it. HSE06 and PBEsol each moved the atoms again, without strain. Each method has its own lattice and elastic constants, and its cutoff's middle is 570 eV in r²SCAN, 510 eV in HSE06 and 510 eV in PBEsol. Each relaxed cell was searched for lower electronic states. A strained one starts from the unstrained structure and magnetic order, so another form may come lower under strain. Dipoles come from the stress less the perfect supercell's, averaged over the defect's own symmetry. Charged formation energies have Kumagai and Oba's correction, with r²SCAN's static permittivity and its slope in the strain. Their dipoles take the band edge's own slope, in place of the program's estimated offset. A barrier is a plain difference of energies.", "known_error": "This kind missed its check against measurements. The main methods missed five measured migration volumes, all small, by 93% of their mean size on average. Only one was in a host with a gap, germanium, where r²SCAN has the right sign but over twice the size. No saddle's anisotropy was checked. A migration volume can depend on the supercell's size, mostly in oxides and Ge. In r²SCAN a larger supercell changed 13 of 77 migration volumes by over 10% and 0.5 Å³, with a median of 19% among those. Ten of them were among the 32 in oxides, and two among the five in Ge.", "definitions": "Strain and stress are positive in tension. The conventional cell's a lies along x and its b in the plane of x and y, and tensors are listed as xx, yy, zz, yz, xz and xy. The elastic dipole is minus the formation energy's slope in the strain, with the atoms' chemical potentials fixed. The relaxation volume is that energy's slope in the pressure, where 1 Å³ is 6.24 meV/GPa. It's the crystal's change of volume at a fixed number of sites. An atom's listed neighbours are only its nearest, and may leave out bonds that are over about a tenth longer. So these volumes and the series leave out the new site that a vacancy's atom may take elsewhere, which its formation volume and enthalpy would include. A charged defect's values depend on where its electrons go, and have the Fermi level tied to the valence band's top unless they name the conduction band. Where a strain splits either edge, dipoles and slopes take its mean. The barrier is the saddle's energy over the lowest form's, which needn't lie beside it, and leaves out the defect's formation. The migration dipole is the saddle's less the mean over the lowest form's orientations, and a positive migration volume means that pressure raises the barrier. Under biaxial strain the crystal is a film on the named plane with a free face, and under uniaxial stress a bar along the named direction with free sides, both by linear elasticity. Slopes are for the printed orientation under each equivalent plane or direction. The series takes at each sign the one that lowers the energy most, as if the defect could turn, and does so for the form and the saddle separately, so it gives the easiest copy of this hop, which needn't be enough for long-range travel. The barrier's slopes hold only while a strain splits the lowest form's orientations by less than kT.", "notes": ["By the search, a change of spin on the way could lower the barrier.", "Another saddle on the path lay within 0.15 eV of this one, and could become the highest under strain.", "Another form lay within 0.15 eV of the lowest, and could fall below it under strain.", "This charge needn't be the stable one at a given Fermi level.", "In r²SCAN the search for lower electronic states lowered the saddle by 0.34 eV, and the values are for that lower state."], "host_crystal": {"space_group": "Ia-3", "a_b_c_Å": {"r²SCAN": [10.609, 10.609, 10.609], "HSE06": [10.587, 10.587, 10.587], "PBEsol": [10.544, 10.544, 10.544]}, "volume_per_atom_Å3": {"r²SCAN": 14.93, "HSE06": 14.83, "PBEsol": 14.65}, "bulk_modulus_GPa": {"r²SCAN": 149, "HSE06": 149, "PBEsol": 149}, "elastic_constants_in_r²SCAN_GPa": {"C11": 223, "C12": 112, "C44": 75}, "band_gap_eV": {"r²SCAN": 4.67, "HSE06": 5.69, "PBEsol": 4.12}, "gap_under_pressure_meV_per_GPa": {"r²SCAN": 27.2, "HSE06": 28.9, "PBEsol": 25.6}}, "lowest_form": {"charge": 1, "net_spin_μB": 0, "structure_in_r²SCAN": {"point_group_within_0.1_Å": "1", "in_words": "One Cl has 4 Y at 2.52 to 2.75 Å and 2 O at 2.91 to 2.94 Å, and lies 0.28 Å from a site of O, which in the perfect crystal has 4 neighbours at a mean 2.28 Å. A site of O, which in the perfect crystal has 4 neighbours at a mean 2.28 Å, is empty, with 4 Y at 2.31 to 2.44 Å from its middle. The host's other largest moves are Y by 0.37 Å, Y by 0.33 Å and Y by 0.32 Å.", "nearest_atoms_Å": ["Cl 1.49 0.16 -0.31", "Y -2.57 1.50 1.50", "Y -2.56 -1.58 -1.23", "Y 0.15 -1.66 1.25", "Y -0.49 1.31 -1.36", "Y 3.00 -1.76 -1.21", "Y 2.99 0.85 1.70", "O 1.29 2.31 -2.26", "O 4.29 -0.51 0.25"]}, "Bader_charges_and_volumes_in_r²SCAN": "Cl -0.82 e and 23.7 Å³; the perfect host's O -1.47 e and 16.2 Å³; the perfect host's Y +2.21 e and 12.9 Å³", "elastic_dipole_eV": {"r²SCAN": [15.4, 12.2, 12.1, 0.0, 4.0, -5.6], "HSE06": [15.4, 12.2, 12.1, 0.1, 4.0, -5.7], "PBEsol": [14.8, 11.6, 11.5, 0.0, 3.8, -5.3]}, "relaxation_volume_Å3": {"r²SCAN": 14.2, "HSE06": 14.2, "PBEsol": 13.6}, "relaxation_volume_with_the_Fermi_level_at_the_conduction_band_Å3": {"r²SCAN": 18.6, "HSE06": 18.9, "PBEsol": 17.7}}, "saddle": {"charge": 1, "net_spin_μB": 0, "structure_in_r²SCAN": {"point_group_within_0.1_Å": "1", "in_words": "One Cl has 4 Y at 2.52 to 2.78 Å and 3 O at 2.84 to 2.91 Å, and lies 0.42 Å from a site of O, which in the perfect crystal has 4 neighbours at a mean 2.28 Å. One O lies between the sites, with 2 Y at 2.12 Å. A site of O, which in the perfect crystal has 4 neighbours at a mean 2.28 Å, is empty, with 1 Y at 2.23 Å and 3 Y at 2.42 to 2.49 Å from its middle. A site of O, which in the perfect crystal has 4 neighbours at a mean 2.28 Å, is empty, with 4 Y at 2.20 to 2.46 Å from its middle. The host's other largest moves are Y by 0.37 Å, Y by 0.36 Å and Y by 0.35 Å. The largest moments, in μB, are -0.25 on Y, 0.25 on Y, 0.23 on Y and -0.19 on Y.", "nearest_atoms_Å": ["Cl 0.19 -0.61 -2.24", "O -0.40 0.25 0.44", "Y 1.64 0.14 -0.12", "Y -1.07 0.39 2.44", "Y -1.31 -2.30 -0.62", "Y -1.34 2.94 0.02", "Y 1.49 3.05 2.40", "Y 1.44 -2.41 2.42", "Y -1.90 0.51 -3.10", "Y 1.64 -2.56 -2.98", "O -0.12 1.55 -4.05", "O 2.94 -1.28 -1.54"]}, "Bader_charges_and_volumes_in_r²SCAN": "Cl -0.79 e and 22.7 Å³; O -1.52 e and 18.4 Å³", "elastic_dipole_eV": {"r²SCAN": [18.1, 11.1, 14.6, -0.7, 4.7, -7.6], "HSE06": [18.6, 11.6, 15.1, -0.5, 4.8, -7.6], "PBEsol": [17.6, 10.8, 14.5, -0.6, 4.7, -7.1]}, "relaxation_volume_Å3": {"r²SCAN": 15.7, "HSE06": 16.2, "PBEsol": 15.4}, "relaxation_volume_with_the_Fermi_level_at_the_conduction_band_Å3": {"r²SCAN": 20.1, "HSE06": 20.9, "PBEsol": 19.5}}, "hop": {"largest_moves_between_its_ends": "O by (-0.4, -2.8, 0.0) Å", "barrier_eV": {"r²SCAN": 2.09, "HSE06": 2.19, "PBEsol": 2.03}, "migration_dipole_eV": {"r²SCAN": [4.9, -2.2, 1.4, -0.7, 4.7, -7.6], "HSE06": [5.4, -1.6, 1.9, -0.5, 4.8, -7.6], "PBEsol": [4.9, -1.9, 1.9, -0.6, 4.7, -7.1]}, "migration_volume_Å3": {"r²SCAN": 1.5, "HSE06": 2.0, "PBEsol": 1.8}, "slopes_of_the_barrier": {"meV_per_%_of_biaxial_strain": {"(0 0 1)": {"r²SCAN": -13, "HSE06": -19, "PBEsol": -11}, "(0 1 0)": {"r²SCAN": -84, "HSE06": -88, "PBEsol": -87}, "(1 0 0)": {"r²SCAN": 57, "HSE06": 50, "PBEsol": 51}}, "meV_per_%_of_strain_under_uniaxial_stress": {"[1 1 0]": {"r²SCAN": 86, "HSE06": 83, "PBEsol": 80}, "[1 -1 0]": {"r²SCAN": -96, "HSE06": -98, "PBEsol": -89}, "[1 0 -1]": {"r²SCAN": 22, "HSE06": 23, "PBEsol": 21}, "[1 0 1]": {"r²SCAN": -90, "HSE06": -93, "PBEsol": -91}, "[0 1 -1]": {"r²SCAN": 15, "HSE06": 14, "PBEsol": 13}, "[0 1 1]": {"r²SCAN": 31, "HSE06": 26, "PBEsol": 27}}}, "classical_rates_with_an_assumed_prefactor_of_1e13_per_s": {"at_400_°C": {"log10_of_hops_per_s": {"r²SCAN": -2.6, "HSE06": -3.4, "PBEsol": -2.2}, "factor_at_1_GPa_of_pressure": {"r²SCAN": 0.85, "HSE06": 0.81, "PBEsol": 0.83}, "range_of_the_methods_in_decades": 1.2}}}, "agreement_of_the_methods": "Each of the defect's volumes and slopes has 3 methods. Of the 14 that aren't close to zero, they agree on every sign, and their range is a median 7% of the largest size.", "series_in_r²SCAN": {"hydrostatic_pressure": {"volume_change_%": [-1.5, 0.0, 1.5], "pressure_GPa": [2.31, 0.0, -2.16], "lowest_form": {"mean_distance_from_Cl_to_its_4_nearest_Y_Å": [2.606, 2.618, 2.63], "mean_distance_from_an_empty_site_of_O_to_its_neighbours_Å": [2.359, 2.379, 2.399]}, "saddle": {"mean_distance_from_Cl_to_its_4_nearest_Y_Å": [2.618, 2.629, 2.641], "mean_distance_from_an_empty_site_of_O_to_its_neighbours_less_any_that_has_left_its_site_Å": [2.341, 2.366, 2.393]}, "barrier_eV": [2.101, 2.088, 2.061]}, "biaxial_strain_on_(0 0 1)_unless_another_is_named": {"strain_%": [-2.0, -1.0, 0.0, 1.0, 2.0], "stress_GPa": [-4.7, -2.29, 0.0, 2.16, 4.2], "volume_change_per_unit_strain": 0.99, "lowest_form": {"plane": ["(1 0 0)", "(1 0 0)", null, "(0 0 1)", "(0 0 1)"], "mean_distance_from_Cl_to_its_4_nearest_Y_Å": [2.607, 2.612, 2.618, 2.627, 2.639], "mean_distance_from_an_empty_site_of_O_to_its_neighbours_Å": [2.348, 2.363, 2.379, 2.396, 2.413]}, "saddle": {"plane": ["(1 0 0)", "(1 0 0)", null, "(0 1 0)", "(0 1 0)"], "mean_distance_from_Cl_to_its_4_nearest_Y_Å": [2.621, 2.624, 2.629, 2.639, 2.651], "mean_distance_from_an_empty_site_of_O_to_its_neighbours_less_any_that_has_left_its_site_Å": [2.331, 2.349, 2.366, 2.384, 2.402]}, "barrier_eV": [2.035, 2.069, 2.088, 2.021, 1.947]}, "uniaxial_stress_along_[1 1 0]_unless_another_is_named": {"strain_%": [-1.0, 0.0, 1.0], "stress_GPa": [-1.81, 0.0, 1.76], "volume_change_per_unit_strain": 0.4, "lowest_form": {"direction": ["[1 1 0]", null, "[1 -1 0]"], "mean_distance_from_Cl_to_its_4_nearest_Y_Å": [2.619, 2.618, 2.626], "mean_distance_from_an_empty_site_of_O_to_its_neighbours_Å": [2.377, 2.379, 2.39]}, "saddle": {"direction": ["[1 1 0]", null, "[1 -1 0]"], "mean_distance_from_Cl_to_its_4_nearest_Y_Å": [2.629, 2.629, 2.636], "mean_distance_from_an_empty_site_of_O_to_its_neighbours_less_any_that_has_left_its_site_Å": [2.356, 2.366, 2.37]}, "barrier_eV": [2.055, 2.088, 2.067]}}, "run_times": ["r²SCAN relaxation and search for lower states of the perfect supercell, in the DFT code (160 atoms): 117 s on 16 vCPUs (AMD EPYC).", "r²SCAN relaxation and search for lower states, in the DFT code (159 atoms): 658 s on 16 vCPUs (AMD EPYC 9755).", "r²SCAN relaxations and searches for lower states under strain of the perfect supercell, in the DFT code, 6 runs (160 atoms): 215 to 550 s each on 16 vCPUs (AMD EPYC).", "r²SCAN relaxations and searches for lower states under strain, in the DFT code (159 atoms): 3,835 s on 16 vCPUs (Intel Xeon).", "r²SCAN saddle search and search for lower states, in the DFT code (159 atoms): 2,044 s on 16 vCPUs (Intel Xeon).", "r²SCAN saddle searches and searches for lower states under strain, in the DFT code (159 atoms): 4,005 s on 16 vCPUs (AMD EPYC 9755).", "HSE06 relaxation and search for lower states of the perfect supercell, in the DFT code (160 atoms): 39 s on one H200.", "HSE06 relaxation and search for lower states, in the DFT code (159 atoms): 45 s on one H100.", "HSE06 saddle search and search for lower states, in the DFT code (159 atoms): 89 s on one H100.", "PBEsol relaxation and search for lower states of the perfect supercell, in the DFT code (160 atoms): 136 s on 8 vCPUs (AMD EPYC).", "PBEsol relaxation and search for lower states, in the DFT code (159 atoms): 345 s on 8 vCPUs (AMD EPYC 9755).", "PBEsol saddle search and search for lower states, in the DFT code (159 atoms): 921 s on 8 vCPUs (AMD EPYC 9755)."]}